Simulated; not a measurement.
{"property": "formation energy and charge levels of a defect in a 2D semiconductor or insulator", "host": "monolayer WSe₂ (2H)", "formula": "WSe2", "defect": "Cr on a site of Se", "symbol": "Cr_Se", "series": ["Atoms on a site of Se, in monolayer WSe₂, with what is put in changing", "Monolayers with Cr on the site of an anion, with the host changing"], "method": "Plane-wave PAW DFT in our DFT code, on a free-standing monolayer that repeats only in its plane, with no symmetry and no vibrations. r²SCAN+rVV10 made 88 rough relaxations in a cell of 48 sites at one k-point, from different sites, remade bonds, random moves and net spins, and from the lowest neutral shapes among 120 relaxations in the learned potential PET-MAD and in another. r²SCAN+rVV10 relaxed the lowest few at each charge in the main cell of 108 sites at Γ, and HSE06, which has no dispersion here, relaxed the lowest few of those, and each charge's shape at the next. r²SCAN+rVV10 also tried HSE06's lowest. rev-vdW-DF2 relaxed only r²SCAN+rVV10's lowest, or failing that HSE06's. Each of these three functionals has its own lattice, which is held. Forces were brought under 0.025 eV/Å. The charges from −2 to +2 were tried. The screened hybrid is a single point on HSE06's structure. It is r²SCAN with a share of exact exchange that follows the sheet's calculated screening, from 6% at short range to 100% at long range. Spin–orbit coupling is only in the values that name it, which are single points with any moment along the normal. Each listed charge's lowest state in the main cell was tested by our DFT code's search for lower electronic states. A charged cell is corrected to a lone defect by our own form of the dielectric-slab correction (after Komsa and others, Phys. Rev. X 4, 031044), with r²SCAN+rVV10's static polarisabilities and the far atoms' potentials.", "lab_check_and_known_error": "This kind missed its lab check for levels, sites and ionisation energies, and passed it for the type of doping. The levels were measured by tunnelling in Mo and W dichalcogenides on substrates, while these sheets are free, and are themselves uncertain by 0.1 to 0.35 eV. With spin–orbit shifts added, HSE06's one-electron levels missed 21 measured depths by 0.30 eV on average (14% of the gap, against a mark of 10%), mostly by being shallower, and ordered 87% of clearly different pairs rightly. Its charge transition levels missed 12 by 0.29 eV (15%), the screened hybrid's by 0.27 (14%), and both ordered only 55% rightly. HSE06 had the measured type of doping in 24 of 26 cases, and the site, shape or spin in 10 of 14, some of them measured on thicker crystals, and two hosts' ionisation energies missed by 3% on average. Before doubtful measurements were set aside those were 25 of 29, 10 of 15 and, for three hosts, 6%. No formation energy was checked against a measurement. In r²SCAN+rVV10, and mostly in Mo and W dichalcogenides, a cell about twice as large moved formation energies and levels by 0.02 eV on average (under 1% of the mean energy or gap), though a shallow carrier's can move by 0.2. In that functional VASP repeated 49 formation energies to 0.02 eV on average (0.7% of their mean size), and 99 levels to under 0.01 eV (0.3% of the gap). In 59 cases from across this kind, a search with three times the starts found an HSE06 state that was over 0.1 eV lower (4% of a typical gap) at 10 of 195 charges, by up to 0.85 eV, though at none in a Mo or W dichalcogenide.", "definitions": "A defect counts as named while its guests stay near their sites and no other atom leaves its own by most of a bond. Other defects of the same atoms, such as swaps, weren't searched in full. Charge transition levels are thermodynamic, between the lowest shapes and spins found at each charge, and include the weakly screened energy of charging a sheet in vacuum. Of the band gaps, only the screened hybrid's and G₀W₀'s have that energy too, so a level just beyond another method's edge (a negative depth) can be inside a free sheet's gap. The screened hybrid's depths can be a few tenths of an eV too large, as its gap is mostly wider than G₀W₀'s and lacks spin–orbit coupling. A substrate or a dielectric would narrow the gap, and make donors and acceptors shallower. A carrier spreads over the cell if its mean weight on the outer half of the atoms is over 60% of that on all. A charge that is only such a carrier isn't counted, and a method that doesn't hold a charge has no value for its levels. A defect that is positive at mid-gap acts as a donor, and one that is negative as an acceptor, while a neutral one may still be a deep trap. There two charges are given where a level lies within 0.1 eV, and a neutral defect's spread carrier counts as given up. The screening length is 2π times the in-plane polarisability. One-electron levels are Kohn–Sham eigenvalues above that method's valence band, aligned by the far atoms with no charge correction. They're among the ten bands on either side of the last filled one, less those that spread over the cell. Without spin or spin–orbit coupling each holds two electrons. HSE06's solid reservoirs have r²SCAN+rVV10's cells, which are scaled to its own minimum unless they hold layers, chains or molecules. In a limit that is rich in one of the host's elements, the monolayer sets the other's, and no further compound is considered. A method in which the monolayer is unstable against its elements has no such limits. Heights count from the bent sheet, and nearest atoms are in Å from the defect's middle, with z along the normal. Moments are Hirshfeld's. A small v is a vacancy.", "notes": ["The functionals differ over magnetic metals, and HSE06 suits them least, so formation energies from metallic Cr are less sure, though the levels don't rest on that. In HSE06, r²SCAN+rVV10 and rev-vdW-DF2 that metal has 3.2, 2.4 and 0.7 μB, and a cohesion of 2.8, 3.7 and 4.3 eV an atom.", "Cr_Se(0) has opposed moments in HSE06, which favours them, so it may be a broken-symmetry stand-in for the true spin state. Its largest moment is 4.2 μB there, and 4.0 in r²SCAN+rVV10.", "Cr_Se(-1) has opposed moments in HSE06, which favours them, so it may be a broken-symmetry stand-in for the true spin state. Its largest moment is 4.0 μB there, and 3.7 in r²SCAN+rVV10.", "At the charge +2, HSE06 didn't hold a further hole at the defect.", "At the charge -2, HSE06 didn't hold a further electron at the defect."], "host_values": {"lattice_constants_Å": {"HSE06": [3.287], "r²SCAN+rVV10": [3.299], "rev-vdW-DF2": [3.304]}, "bonds_in_HSE06_Å": {"W–Se": [2.52]}, "band_gap_eV": {"HSE06": 2.08, "screened hybrid": 2.58, "r²SCAN+rVV10": 1.7, "rev-vdW-DF2": 1.6, "r²SCAN+rVV10 with spin–orbit coupling": 1.41, "G₀W₀ from r²SCAN, on HSE06's structure": 2.35}, "valence_band_from_the_vacuum_eV": {"HSE06": -5.47, "screened hybrid": -5.77, "r²SCAN+rVV10": -5.34, "rev-vdW-DF2": -5.31, "r²SCAN+rVV10 with spin–orbit coupling": -5.09}, "static_screening_length_in_r²SCAN+rVV10_Å": 44.1, "formation_energy_eV_per_formula_unit": {"HSE06": -1.94, "r²SCAN+rVV10": -1.62, "rev-vdW-DF2": -1.48}}, "formation_energy_when_neutral_eV": {"from bcc Cr and solid Se (P3_121)": {"HSE06": 3.51, "r²SCAN+rVV10": 3.94, "rev-vdW-DF2": 4.27}, "on the two limits": "They are lower bounds, since a guest's own compounds with the host's elements may form first, which can raise them by several eV.", "W-rich, with Cr from bcc Cr": {"HSE06": 2.54, "r²SCAN+rVV10": 3.13, "rev-vdW-DF2": 3.53}, "Se-rich, with Cr from bcc Cr": {"HSE06": 3.51, "r²SCAN+rVV10": 3.94, "rev-vdW-DF2": 4.27}}, "charge_with_the_Fermi_level_at_mid_gap": {"HSE06": "0", "screened hybrid": "0", "r²SCAN+rVV10": "0", "rev-vdW-DF2": "0"}, "charges_stable_within_the_gap": {"HSE06": [1, 0, -1], "screened hybrid": [1, 0, -1]}, "charge_transition_levels": [{"transition": "(+1/0)", "from_the_vacuum_eV": {"HSE06": -5.04, "screened hybrid": -5.12, "r²SCAN+rVV10": -5.17, "rev-vdW-DF2": -5.26, "r²SCAN+rVV10 with spin–orbit coupling": -5.13}, "above_the_valence_band_eV": {"HSE06": 0.43, "screened hybrid": 0.65, "r²SCAN+rVV10": 0.18, "rev-vdW-DF2": 0.05, "r²SCAN+rVV10 with spin–orbit coupling": -0.04}, "below_the_conduction_band_eV": {"HSE06": 1.64, "screened hybrid": 1.93, "r²SCAN+rVV10": 1.52, "rev-vdW-DF2": 1.55, "r²SCAN+rVV10 with spin–orbit coupling": 1.45}}, {"transition": "(0/-1)", "from_the_vacuum_eV": {"HSE06": -4.08, "screened hybrid": -4.14, "r²SCAN+rVV10": -4.19, "rev-vdW-DF2": -4.28, "r²SCAN+rVV10 with spin–orbit coupling": -4.16}, "above_the_valence_band_eV": {"HSE06": 1.39, "screened hybrid": 1.62, "r²SCAN+rVV10": 1.16, "rev-vdW-DF2": 1.03, "r²SCAN+rVV10 with spin–orbit coupling": 0.93}, "below_the_conduction_band_eV": {"HSE06": 0.69, "screened hybrid": 0.95, "r²SCAN+rVV10": 0.54, "rev-vdW-DF2": 0.56, "r²SCAN+rVV10 with spin–orbit coupling": 0.48}}], "agreement_of_the_methods": "HSE06, r²SCAN+rVV10 and rev-vdW-DF2 agree on the sign of the formation energy from the elements, and span 0.76 eV, or 18% of the largest. HSE06, screened hybrid, r²SCAN+rVV10 and rev-vdW-DF2 agree on its charge at mid-gap. From the vacuum, the 4 functionals' (+1/0) levels span 0.22 eV, or 11% of HSE06's gap. From the vacuum, the 4 functionals' (0/-1) levels span 0.20 eV, or 10% of HSE06's gap.", "states": [{"charge": 1, "method": "HSE06", "net_spin_μB": 5, "structure": "One Cr lies 0.52 Å outwards from a site of Se, with 3 W at 2.88 (×2) and 2.89 Å.", "largest_moments_μB": ["Cr 4.39", "W 0.08", "W 0.08", "W 0.08"], "Bader_charges_e": ["Cr +0.68"], "one_electron_levels_in_the_gap_eV": {"HSE06": ["1.52 (×2): up, empty, 57% on W, 26% on Se, 17% on Cr", "2.02: up, empty, 39% on Cr, 33% on W, 27% on Se", "1.13 (×2): down, empty, 63% on W, 27% on Se, 10% on Cr"], "r²SCAN+rVV10 with spin–orbit coupling": ["0.41: empty", "0.50: empty", "0.88: empty", "0.99: empty", "1.33: empty"]}, "charge_correction_eV": 0.81, "nearest_atoms": ["Cr 0.00 0.00 2.11", "W -1.60 0.91 -0.12", "W -0.03 -1.81 -0.13", "W 1.54 0.91 -0.13", "Se -1.62 2.77 1.60", "Se 1.57 -2.76 1.60", "Se 3.16 0.00 1.60", "Se 1.56 2.77 1.60", "Se -3.22 0.00 1.60", "Se -1.63 -2.76 1.60", "Se -0.03 0.00 -1.85"]}, {"charge": 0, "method": "HSE06", "net_spin_μB": 4, "structure": "One Cr lies 0.38 Å outwards and 0.19 Å sideways from a site of Se, with 3 W at 2.73 and 2.83 (×2) Å and 2 Se at 3.06 and 3.08 Å.", "largest_moments_μB": ["Cr 4.21", "W -0.40", "W 0.06", "W 0.05"], "Bader_charges_e": ["Cr +0.65"], "one_electron_levels_in_the_gap_eV": {"HSE06": ["1.90 (×2): up, empty, 58% on W, 26% on Se, 16% on Cr", "0.43: down, filled, 62% on W, 28% on Se, 10% on Cr", "1.44: down, empty, 64% on W, 26% on Se, 10% on Cr"], "r²SCAN+rVV10 with spin–orbit coupling": ["0.20: filled", "0.76: empty", "1.24: empty", "1.31: empty"]}, "nearest_atoms": ["Cr 0.00 0.00 1.96", "W -1.55 1.15 -0.11", "W 1.52 1.15 -0.12", "W -0.02 -1.71 -0.17", "Se 1.58 -2.59 1.59", "Se -1.61 -2.59 1.59", "Se 3.15 0.20 1.59", "Se -3.18 0.19 1.59", "Se -1.59 2.99 1.61", "Se 1.57 2.99 1.61", "Se -0.01 0.17 -1.83"], "next_states_found": [{"higher_by_eV": {"HSE06": 0.48}, "net_spin_μB": 6, "structure": "One Cr lies 0.53 Å outwards from a site of Se, with 3 W at 2.84 and 2.93 (×2) Å."}]}, {"charge": -1, "method": "HSE06", "net_spin_μB": 3, "structure": "One Cr lies 0.25 Å outwards from a site of Se, with 3 W at 2.72 Å.", "largest_moments_μB": ["Cr 4.03", "W -0.42", "W -0.42", "W -0.42", "W 0.09", "W 0.09", "W 0.09"], "Bader_charges_e": ["Cr +0.61"], "one_electron_levels_in_the_gap_eV": {"HSE06": ["0.65 (×2): down, filled, 62% on W, 27% on Se, 11% on Cr"], "r²SCAN+rVV10 with spin–orbit coupling": ["0.06: filled", "0.11: filled", "0.14 (×2): filled", "0.42: filled", "0.46: filled"]}, "charge_correction_eV": 0.71, "nearest_atoms": ["Cr 0.00 0.00 1.83", "W -1.63 0.94 -0.13", "W 0.00 -1.88 -0.14", "W 1.63 0.94 -0.13", "Se -1.60 2.78 1.60", "Se 1.60 -2.77 1.60", "Se 3.20 0.00 1.60", "Se 1.60 2.78 1.60", "Se -1.61 -2.77 1.60", "Se -3.21 -0.01 1.60", "Se 0.00 0.00 -1.79"], "next_states_found": [{"higher_by_eV": {"HSE06": 0.62}, "net_spin_μB": 5, "structure": "One Cr lies 0.39 Å outwards and 0.16 Å sideways from a site of Se, with 3 W at 2.77 (×2) and 2.91 Å and 1 Se at 3.08 Å."}]}], "lowest_neutral_shapes_of_the_search": [{"method": "r²SCAN+rVV10, roughly, in the small cell", "above_the_lowest_eV": 0.0, "net_spin_μB": 4, "structure": "One Cr lies 0.31 Å outwards and 0.23 Å sideways from a site of Se, with 3 W at 2.66, 2.78 and 2.80 Å and 2 Se at 3.03 and 3.06 Å."}, {"method": "r²SCAN+rVV10, roughly, in the small cell", "above_the_lowest_eV": 1.88, "net_spin_μB": 0, "structure": "One Cr lies 0.05 Å outwards and 0.12 Å sideways from a site of Se, with 3 W at 2.48 (×2) and 2.58 Å and 2 Se at 3.08 Å."}], "run_times": ["r²SCAN+rVV10 single point in our DFT code (48 atoms): 18 s on 4 vCPUs (AMD EPYC).", "r²SCAN+rVV10 rough relaxations of the search, up to eight in turn, in our DFT code, 22 runs (48 atoms): 47 to 3,287 s each on 4 vCPUs (AMD EPYC, Intel Xeon).", "relaxations with a learned potential, and not DFT (48 atoms): 9 s on one shared H100.", "relaxations with the learned potential PET-MAD, and not DFT (48 atoms): 158 s on 16 vCPUs (AMD EPYC).", "r²SCAN+rVV10 single point in our DFT code, 5 runs (108 atoms): 36 to 212 s each on 16 vCPUs (AMD EPYC, Intel Xeon).", "r²SCAN+rVV10 relaxation in our DFT code, 10 runs (108 atoms): 94 to 318 s each on 16 vCPUs (AMD EPYC, Intel Xeon).", "HSE06 single point in our DFT code (108 atoms): 14 s on one H200.", "HSE06 relaxation in our DFT code, 11 runs (108 atoms): 16 to 24 s each on one H200.", "HSE06 search for a lower electronic state in our DFT code, 3 runs (108 atoms): 40 to 50 s each on one H200.", "r²SCAN+rVV10 search for a lower electronic state in our DFT code, 3 runs (108 atoms): 287 to 447 s each on 16 vCPUs (AMD EPYC).", "screened hybrid single point in our DFT code (108 atoms): 24 s on one H100.", "screened hybrid single point with a search for a lower electronic state in our DFT code, in which at least one calculation stopped for want of memory, 3 runs (108 atoms): 1,883 to 5,416 s each on 16 vCPUs (AMD EPYC, Intel Xeon).", "screened hybrid single point with a search for a lower electronic state in our DFT code, 3 runs (108 atoms): 2,258 to 4,878 s each on 60 vCPUs (AMD EPYC, Intel Xeon).", "rev-vdW-DF2 single point in our DFT code (108 atoms): 27 s on 16 vCPUs (AMD EPYC).", "rev-vdW-DF2 relaxation with a search for a lower electronic state in our DFT code, 3 runs (108 atoms): 307 to 412 s each on 16 vCPUs (AMD EPYC, Intel Xeon).", "r²SCAN+rVV10 spin–orbit single point in our DFT code (108 atoms): 14 s on one H100.", "r²SCAN+rVV10 spin–orbit single point with a search for a lower electronic state in our DFT code, 3 runs (108 atoms): 1,716 to 2,261 s each on 32 vCPUs (Intel Xeon)."]}